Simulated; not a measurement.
{"formula": "NiSnF6·6H2O", "space_group": "R-3", "property": "magnetic ordering temperature, exchange couplings and magnons", "method": {"name": "r²SCAN+U+rVV10 (U = 2.4 eV on Ni) fit to collinear orders' energies, with a classical Monte Carlo", "program": "The DFT code and UppASD 6.0.2", "known_error": "On oxides and fluorides with a U it was mostly too low, and came within a quarter of the measured ordering temperature for 7 of 9 in our first test but only 1 of 11 in a second, where it gave 0.1 to 2 times the measured one, and it was far too high for a ferromagnetic iodide."}, "notes": ["These values belong to the calculated collinear order, which may well not be the real one, and another order would have others.", "The couplings are from the energies of collinear orders, with the relaxed crystal held. 6 runs were made, in cells of up to 52 atoms. The k-meshes have 18 to 27 points.", "The values leave out spin–orbit coupling.", "The remaining notes are on the crystal's structure and ground state.", "In our tests on oxides of divalent Mn or Ni, the gap in r²SCAN with a U was mostly too narrow, by up to 1.8 eV.", "r²SCAN+U+rVV10 can choose the wrong magnetic order, or give one to a crystal that really has none."], "caution": "The crystal's structure or ground state is in some doubt; see the notes after the results.", "structure": {"cell": {"a": 9.608, "c": 9.85}, "sites": [["Ni", "3a", 0, 0, 0], ["Sn", "3b", 0, 0, 0.5], ["O", "18f", 0.0113, 0.1828, 0.8854], ["H", "18f", 0.038, 0.1938, 0.7893], ["H", "18f", 0.0527, 0.5898, 0.7676], ["F", "18f", 0.082, 0.1927, 0.6157]], "relaxed_in": "r²SCAN+U+rVV10 (U = 2.4 eV on Ni)", "starting_structure": "a calculated one from the Open Quantum Materials Database"}, "values": {"curie_temperature_K": null}, "ground_state": {"method": "r²SCAN+U+rVV10", "program": "dft", "energy_above_hull_meV_per_atom": 0, "magnetic_order": "ferromagnetic", "kind_of_order_is_decided_in_this_method": false}, "notes_on_the_results": {"notes": ["They are fitted to E = −Σ J e·e over pairs of unit vectors, so a positive J favours parallel spins. There are 2 couplings, out to 8.6 Å, which take in those of longer bonds. Of the couplings, 1 is too small to tell from none, and taken as none. The fit misses the energies by 0.00 meV per spin, where those energies span 0.04 meV per spin. The spins are Ni 2.0 μB, by the orders' net moments.", "No coupling reaches 0.01 meV, so its spins are as good as free, and there are no values.", "The remaining notes are on the crystal's structure and ground state.", "The magnetic order is undecided, since the lowest states are too close to rank with confidence."]}, "run_times": {"this_property": ["r²SCAN+U+rVV10 single point, 6 runs (52 atoms, spin-polarised): from 7 s to 16 s (both of those: 3×3×3 k-mesh) on 16 vCPUs (AMD EPYC), summing to 70 s."]}}